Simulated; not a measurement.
{"material": "amorphous Zn₅₄Ge₂₀Sn₁₈In₈ oxide", "family": "amorphous oxide semiconductors", "design": {"base": "Zn", "second": "In", "second_percent": 8, "third": "Sn", "third_percent": 18, "fourth": "Ge", "fourth_percent": 20}, "nominal_atomic_percent": {"Ge": 8.26, "In": 3.31, "O": 58.68, "Sn": 7.44, "Zn": 22.31}, "method": "One cell of this glass, which learned potentials quenched from the melt and DFT then relaxed. One cell's values scatter about the glass's. Springs kept the hot anions from pairing. So fast a quench leaves more disorder than a real glass has, and the composition may really crystallise or unmix. VASP then calculated the cells in r²SCAN+rVV10 at one k-point, without spin. A cell counts as relaxed if no force is over 0.15 eV/Å. A learned potential proposes how the ions follow a strain or a field, and directions in which it slides are pinned. That can leave one cell's modulus a fifth too high. The moduli are Voigt's averages, an upper bound. Neighbours are counted within 1.32 times the cation's usual distance to its three nearest anions, and their means are over the cations. The mean bond length averages each kind of bond's median. The formation energy is from the elements' crystals and molecules, whose runs had their own cutoff and k-meshes, with no correction. The electrons' responses are plain r²SCAN's. The spectrum is of independent electrons on a finer mesh, with the empty bands raised by HSE06's shift. Tauc's line is fitted where α is 30,000 to 200,000 per cm, and no gap is given where it ends well below the cells' lowest transitions. The index is at 633 nm, from ε∞ in a finite field, with that spectrum's dispersion.", "check_against_measurements": {"summary": "Against measurements on dense films and bulk glasses of oxides and oxynitrides, this method's mean error, and its root-mean-square error in a change, were: density 1% low and 5% (45 cases); Young's modulus 18% low and 21% (29 cases); index 1% high and 3% (34 cases); dielectric constant κ 3% low and 37% (76 cases); Tauc gap 13% low and 23% (31 cases, and 1 with no value). Over amorphous materials of all sorts, they were 1% high and 2% for 50 bond lengths, and 1% high and 13% for 53 coordination numbers. No formation energy or thermal conductivity was compared.", "properties": {"density": {"bar": "met", "least_change_taken_as_resolved": "12%"}, "Young's modulus": {"bar": "missed, with an error in a change of 21% (23% among films), against a bar of 11% and 64% for predicting no change", "least_change_taken_as_resolved": "26%"}, "refractive index": {"bar": "missed, with an error in a change of 4.1% among films, against a bar of 3.5% and 19% for predicting no change", "least_change_taken_as_resolved": "7%"}, "dielectric constant κ": {"bar": "missed, with an error in a change of 37% (45% among films), against a bar of 15% and 90% for predicting no change", "least_change_taken_as_resolved": "57%"}, "mean bond length": {"bar": "missed, with an error in a change of 2.7% among films, against a bar of 2% and 22% for predicting no change", "least_change_taken_as_resolved": "4%"}, "mean coordination number": {"bar": "missed, with an error in a change of 13% (15% among films), against a bar of 10% and 69% for predicting no change", "least_change_taken_as_resolved": "17%"}}}, "atoms_in_the_cell": {"Ge": 8, "In": 2, "O": 57, "Sn": 8, "Zn": 22}, "density_g_per_cm3": 5.602, "youngs_modulus_gpa": 101.682, "mean_coordination": 4.8, "mean_bond_length_angstrom": 1.983, "formation_energy_ev_per_atom": -1.667, "bulk_modulus_gpa": 101.466, "shear_modulus_gpa": 38.141, "failures": [], "structure_from_the_learned_potential": {"cubic_cell_side_angstrom": 10.695, "positions_angstrom": {"Ge": [[1.012, 3.194, 7.71], [6.102, 9.35, 2.597], [1.46, 2.503, 1.828], [1.856, 8.341, 3.803], [9.619, 7.053, 6.531], [6.114, 5.613, 7.885], [0.233, 5.551, 3.12], [10.248, 0.564, 2.67]], "In": [[4.746, 1.468, 0.675], [3.627, 0.516, 8.533]], "O": [[5.755, 8.936, 4.267], [7.859, 2.723, 9.584], [6.312, 4.848, 3.963], [9.777, 0.031, 9.948], [0.316, 2.369, 6.262], [9.326, 7.731, 8.142], [3.981, 0.271, 4.108], [6.677, 7.844, 1.93], [2.667, 2.617, 8.185], [2.998, 7.327, 4.626], [8.684, 8.093, 5.452], [8.138, 0.72, 7.466], [10.386, 3.17, 8.845], [6.799, 0.866, 4.953], [10.399, 9.86, 1.626], [3.874, 5.126, 6.006], [7.617, 9.061, 9.62], [5.534, 0.97, 9.417], [5.883, 2.217, 2.478], [0.542, 7.441, 6.072], [2.619, 7.537, 7.499], [6.042, 9.315, 6.906], [3.069, 10.44, 6.702], [7.533, 10.338, 2.268], [5.038, 1.569, 6.89], [4.048, 9.199, 9.303], [4.22, 5.408, 2.422], [5.39, 3.999, 8.085], [2.905, 0.508, 10.549], [9.255, 7.575, 0.722], [2.194, 8.817, 2.16], [2.871, 2.579, 4.971], [4.968, 10.184, 1.553], [0.673, 1.944, 0.405], [3.183, 2.642, 1.861], [9.416, 0.363, 4.206], [9.3, 5.337, 6.398], [6.931, 5.37, 1.087], [0.937, 5.937, 1.474], [0.301, 7.5, 3.307], [10.566, 10.038, 7.066], [1.244, 9.678, 4.754], [5.269, 6.857, 8.759], [1.148, 1.194, 3.046], [6.684, 6.112, 6.301], [2.753, 5.414, 9.862], [1.428, 8.574, 10.225], [5.044, 3.483, 0.114], [1.263, 4.871, 7.393], [7.607, 5.487, 8.937], [7.714, 3.301, 6.807], [9.098, 1.653, 1.85], [8.637, 2.9, 4.36], [0.544, 3.704, 2.747], [1.156, 5.198, 4.581], [9.16, 5.547, 3.406], [3.819, 7.39, 0.571]], "Sn": [[2.134, 6.124, 6.135], [7.608, 1.474, 3.293], [7.885, 4.606, 5.094], [3.25, 7.31, 9.332], [5.192, 10.574, 5.612], [9.052, 9.847, 8.316], [0.525, 7.95, 1.2], [6.653, 2.019, 8.068]], "Zn": [[3.448, 9.371, 0.666], [3.935, 3.221, 6.496], [5.856, 8.967, 8.795], [9.99, 9.533, 5.218], [8.156, 6.527, 2.09], [9.054, 1.776, 6.012], [6.858, 4.104, 10.392], [2.852, 5.585, 1.109], [5.402, 6.611, 1.202], [1.0, 10.684, 10.523], [8.34, 7.117, 9.743], [8.539, 9.64, 0.682], [8.912, 4.166, 8.142], [1.606, 9.121, 6.926], [3.788, 3.904, 9.39], [4.517, 5.672, 4.296], [2.29, 0.65, 5.061], [5.721, 4.146, 2.163], [4.119, 2.1, 3.534], [9.544, 2.022, 10.328], [6.75, 7.995, 5.678], [1.06, 3.251, 4.688]]}}, "structure_relaxed_by_dft": {"cubic_cell_side_angstrom": 10.681, "positions_angstrom": {"Ge": [[1.019, 3.185, 7.707], [6.096, 9.337, 2.594], [1.461, 2.517, 1.826], [1.867, 8.35, 3.793], [9.607, 7.033, 6.515], [6.093, 5.605, 7.864], [0.239, 5.552, 3.125], [10.241, 0.565, 2.659]], "In": [[4.738, 1.48, 0.676], [3.628, 0.515, 8.528]], "O": [[5.73, 8.906, 4.262], [7.847, 2.708, 9.574], [6.294, 4.818, 3.975], [9.773, 0.024, 9.929], [0.334, 2.345, 6.255], [9.296, 7.718, 8.122], [3.944, 0.251, 4.106], [6.676, 7.838, 1.908], [2.669, 2.601, 8.187], [3.017, 7.332, 4.615], [8.671, 8.066, 5.424], [8.118, 0.713, 7.446], [10.372, 3.168, 8.837], [6.757, 0.854, 4.931], [10.397, 9.848, 1.61], [3.901, 5.14, 6.019], [7.6, 9.043, 9.614], [5.526, 0.977, 9.413], [5.874, 2.208, 2.473], [0.548, 7.429, 6.062], [2.629, 7.54, 7.485], [6.034, 9.299, 6.905], [3.058, 10.429, 6.7], [7.533, 10.322, 2.271], [5.028, 1.562, 6.876], [4.036, 9.192, 9.296], [4.222, 5.404, 2.422], [5.379, 3.982, 8.076], [2.896, 0.518, 10.54], [9.248, 7.559, 0.72], [2.192, 8.819, 2.143], [2.872, 2.588, 4.973], [4.967, 10.186, 1.551], [0.671, 1.955, 0.403], [3.187, 2.65, 1.868], [9.4, 0.365, 4.195], [9.306, 5.31, 6.384], [6.939, 5.357, 1.091], [0.934, 5.926, 1.469], [0.312, 7.499, 3.302], [10.536, 10.031, 7.049], [1.235, 9.679, 4.748], [5.242, 6.845, 8.743], [1.154, 1.202, 3.047], [6.694, 6.106, 6.288], [2.723, 5.406, 9.851], [1.425, 8.527, 10.183], [5.036, 3.494, 0.117], [1.278, 4.862, 7.377], [7.59, 5.476, 8.923], [7.695, 3.299, 6.794], [9.086, 1.656, 1.835], [8.639, 2.889, 4.356], [0.525, 3.704, 2.75], [1.191, 5.199, 4.573], [9.147, 5.554, 3.43], [3.814, 7.376, 0.577]], "Sn": [[2.151, 6.128, 6.13], [7.603, 1.473, 3.294], [7.882, 4.593, 5.085], [3.213, 7.312, 9.333], [5.156, 10.544, 5.61], [9.027, 9.832, 8.304], [0.528, 7.938, 1.192], [6.643, 2.016, 8.05]], "Zn": [[3.455, 9.364, 0.67], [3.947, 3.228, 6.493], [5.839, 8.927, 8.793], [9.968, 9.511, 5.197], [8.152, 6.522, 2.097], [9.067, 1.763, 6.015], [6.852, 4.103, 10.369], [2.85, 5.572, 1.119], [5.403, 6.594, 1.181], [1.003, 10.68, 10.5], [8.322, 7.097, 9.734], [8.52, 9.619, 0.682], [8.908, 4.166, 8.124], [1.59, 9.113, 6.916], [3.772, 3.909, 9.38], [4.51, 5.68, 4.289], [2.26, 0.669, 5.068], [5.716, 4.137, 2.166], [4.119, 2.086, 3.541], [9.521, 2.021, 10.333], [6.738, 7.982, 5.669], [1.055, 3.253, 4.683]]}}, "run_times": ["melt and quench on the learned potential PET-MAD-S 1.6 (with VASP's single points, to correct its pressure), 6 runs (97 to 102 atoms): 2,367 to 4,012 s each on 16 vCPUs (AMD EPYC, Intel Xeon).", "r²SCAN+rVV10 relaxation in VASP, 6 runs (97 to 102 atoms): 599 to 3,126 s each on 16 vCPUs (AMD EPYC).", "r²SCAN response to a field in VASP, 4 runs (99 to 102 atoms): 1,250 to 5,120 s each on 16 vCPUs (AMD EPYC, Intel Xeon).", "r²SCAN+rVV10 force constants in VASP, 4 runs (99 to 102 atoms): 1,458 to 2,486 s each on 16 vCPUs (AMD EPYC, Intel Xeon).", "r²SCAN+rVV10 elastic constants in VASP, 6 runs (97 to 102 atoms): 2,816 to 4,241 s each on 16 vCPUs (AMD EPYC, Intel Xeon).", "HSE06 levels in VASP, 4 runs (99 to 102 atoms): 299 to 517 s each on 16 vCPUs (Intel Xeon).", "r²SCAN optical spectrum in VASP, 4 runs (99 to 102 atoms): 1,355 to 2,399 s each on 16 vCPUs (AMD EPYC, Intel Xeon)."]}